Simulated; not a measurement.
{"formula": "Hg3O2Cl2", "space_group": "P2_1/c", "property": "Seebeck coefficient against doping and temperature", "of": {"carriers": "electrons"}, "method": {"name": "Boltzmann equation at a constant relaxation time, on r²SCAN's bands with spin–orbit coupling", "program": "The DFT code and BoltzTraP2 26.3.1", "known_error": "In our tests on 18 doped crystals with gaps under 1 eV in r²SCAN, it missed 76 measured coefficients by 24 μV/K in the median, and nine in ten by under 100."}, "notes": ["BoltzTraP2 interpolated the bands from 216 k-points that symmetry leaves distinct, and misses further points near the edges by about 1 meV.", "The undoped values hang on the gap, and the coefficient above all on the assumption that electrons and holes have the same relaxation time. At 300 K they hold only for a perfect crystal, since a real one's defects can outnumber so few carriers. At 300 K the coefficient can be tens of μV/K off, since the sums count no state over 18 kT from the Fermi level.", "Each mass is that of one parabolic band with as many electrons and the same conductivity or Seebeck coefficient. Those are of the electrons alone, and count the undoped crystal's own among them.", "The values without an axis are for grains of all orientations side by side. In so low a symmetry the axes are the conductivity's principal ones, which are found anew at each doping and temperature.", "While one sign of carrier conducts, the coefficient depends on how the relaxation time changes with energy, and not on its length. The second set of values has scattering in proportion to the density of states, which in doped crystals missed measurements by more, nearly always falling short, and sometimes had the wrong sign.", "The highest power factor is sought among the dopings of 10¹⁷ to 10²¹ per cm³ that give the coefficient the carriers' own sign, and leave the Fermi level within 0.5 eV of the gap.", "Doping only moves the Fermi level in the static crystal's bands, which is crude at 10²¹ per cm³. Phonon drag and polarons are left out, and whether the crystal can be so doped or so heated isn't calculated."], "caution": "Some of these results are doubtful; see the notes after them.", "structure": {"cell": {"a": 6.314, "b": 6.947, "c": 6.903, "beta": 113.52}, "sites": [["Hg", "2a", 0, 0, 0], ["Hg", "4e", 0.4188, 0.1388, 0.7643], ["O", "4e", 0.3283, 0.1039, 0.0625], ["Cl", "4e", 0.2161, 0.6234, 0.9523]], "relaxed_in": "r²SCAN", "starting_structure": "a calculated one from the Materials Project"}, "values": {"net_doping_per_cm3": [1e+18, 1e+19, 1e+20, 1e+21], "seebeck_coefficient_microvolt_per_K": {"300 K": [-342, -157, -40, null], "600 K": [-383, -234, -78, null], "900 K": [-256, -250, -111, null]}, "seebeck_coefficient_with_scattering_by_density_of_states_microvolt_per_K": {"300 K": [-298, -123, -24, null], "600 K": [-366, -194, -50, null], "900 K": [-280, -222, -74, null]}, "seebeck_coefficient_by_axis_microvolt_per_K": {"best conducting": {"300 K": [-338, -154, -38, null], "600 K": [-391, -229, -74, null], "900 K": [-283, -253, -106, null]}, "second": {"300 K": [-342, -158, -41, null], "600 K": [-380, -235, -79, null], "900 K": [-247, -248, -112, null]}, "third": {"300 K": [-348, -163, -43, null], "600 K": [-373, -241, -83, null], "900 K": [-228, -248, -116, null]}}, "conductivity_over_relaxation_time_1e18_per_ohm_m_s": {"300 K": [0.095, 0.95, 9.1, null], "600 K": [0.12, 0.95, 9.0, null], "900 K": [0.6, 1.2, 8.8, null]}, "conductivity_over_relaxation_time_by_axis_1e18_per_ohm_m_s": {"best conducting": {"300 K": [0.13, 1.2, 11, null], "600 K": [0.15, 1.2, 11, null], "900 K": [0.72, 1.4, 10, null]}, "second": {"300 K": [0.091, 0.91, 8.8, null], "600 K": [0.12, 0.91, 8.7, null], "900 K": [0.59, 1.1, 8.6, null]}, "third": {"300 K": [0.069, 0.71, 7.6, null], "600 K": [0.093, 0.73, 7.5, null], "900 K": [0.5, 0.93, 7.5, null]}}, "undoped_seebeck_coefficient_microvolt_per_K": {"300 K": -672, "600 K": -353, "900 K": -251}, "undoped_seebeck_coefficient_with_scattering_by_density_of_states_microvolt_per_K": {"300 K": -872, "600 K": -433, "900 K": -286}, "undoped_seebeck_coefficient_by_axis_microvolt_per_K": {"best conducting": {"300 K": -772, "600 K": -405, "900 K": -283}, "second": {"300 K": -635, "600 K": -338, "900 K": -241}, "third": {"300 K": -559, "600 K": -295, "900 K": -218}}, "undoped_conductivity_over_relaxation_time_1e18_per_ohm_m_s": {"300 K": 0.00012, "600 K": 0.058, "900 K": 0.56}, "undoped_conductivity_over_relaxation_time_by_axis_1e18_per_ohm_m_s": {"best conducting": {"300 K": 0.00015, "600 K": 0.07, "900 K": 0.67}, "second": {"300 K": 0.00012, "600 K": 0.056, "900 K": 0.55}, "third": {"300 K": 9.4e-05, "600 K": 0.047, "900 K": 0.47}}, "undoped_carriers_of_each_sign_per_cm3": {"300 K": 1100000000000000.0, "600 K": 5.5e+17, "900 K": 5.5e+18}, "fermi_level_above_the_conduction_band_bottom_eV": {"300 K": [-0.04, 0.04, 0.25, null], "600 K": [-0.12, 0.01, 0.25, null], "900 K": [-0.09, -0.03, 0.23, null]}, "conductivity_mass_in_electron_masses": {"300 K": [0.3, 0.3, 0.31, null], "600 K": [0.3, 0.3, 0.31, null], "900 K": [0.3, 0.31, 0.32, null]}, "seebeck_mass_in_electron_masses": {"300 K": [0.31, 0.3, 0.29, null], "600 K": [0.3, 0.3, 0.29, null], "900 K": [0.3, 0.3, 0.29, null]}, "highest_power_factor_over_relaxation_time_1e10_W_per_m_K2_s": {"300 K": 2.4, "600 K": 6.4, "900 K": 11}, "doping_at_that_power_factor_per_cm3": {"300 K": 1e+19, "600 K": 4e+19, "900 K": 6e+19}, "seebeck_coefficient_at_that_power_factor_microvolt_per_K": {"300 K": -136, "600 K": -139, "900 K": -140}, "gap_of_these_bands_eV": 0.52}, "ground_state": {"method": "r²SCAN", "program": "dft", "energy_above_hull_meV_per_atom": 9, "magnetic_order": "none"}, "notes_on_the_results": {"notes": ["The undoped crystal's own electrons and holes change the coefficient by 10 μV/K or more up to 10¹⁸ per cm³ at 600 K and up to 10¹⁹ at 900 K, and the second set's often at heavier doping and lower temperature too. Those values hang on the gap, and on giving electrons and holes the same relaxation time. r²SCAN usually makes a gap too narrow. HSE06 gives these bands a gap of 1.29 eV.", "The bands have a gap of 0.52 eV, against a gap of 0.57 eV without spin–orbit coupling.", "Within 0.3 eV of their bottom, the conduction bands have minima at Γ (one valley).", "A null Seebeck coefficient at one doping is where the Fermi level would lie over 0.5 eV beyond the gap, which wasn't calculated.", "The remaining notes are on the crystal's structure and ground state.", "Another structure of this formula, a measured one (COD 2106236) in space group P2_1/c too but with its atoms arranged differently, lies 8 meV per atom below the crystal.", "At its size, the gap in r²SCAN is typically 20 to 40% too narrow, by our tests, and can be under half the real one."]}, "run_times": {"this_property": ["r²SCAN+SOC single point with band energies, 3 runs (14 atoms, 72 k-points): from 26 s (bands at 48 k-points) to 47 s (bands at 132 k-points) on 16 vCPUs (AMD EPYC), summing to 1.7 min.", "BoltzTraP2, band interpolation and Boltzmann transport (14 atoms, 10 bands, 216 irreducible k-points): 5 s on 4 vCPUs (AMD EPYC).", "BoltzTraP2, band interpolation and search for valleys (14 atoms, 10 bands, 216 irreducible k-points): 3 s on 4 vCPUs (AMD EPYC).", "Together these used 27 vCPU-minutes."]}}